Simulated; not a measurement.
{"formula": "BaCaTe2", "space_group": "I4_1/amd", "property": "Bader charges", "method": {"name": "r²SCAN+rVV10, with Bader's analysis of the density", "program": "our DFT code", "known_error": "In our tests on over 100 crystals, our DFT code's and VASP's mean charges of an element differed by 0.01 e in the median, and by about 0.3 e at most, in perchlorates, where our DFT code's match a calculation with all the electrons."}, "notes": ["A Bader charge is not an oxidation state: in a salt it's usually smaller, and in an alloy it also counts how the atoms share the space.", "Our own script averages the atoms' charges, and gives any maximum of the density on a bond between two like atoms of a non-metal or metalloid to those atoms.", "The values leave out spin–orbit coupling.", "The remaining notes are on the crystal's structure and ground state.", "The gap in r²SCAN+rVV10 is typically 20 to 30% too narrow, by our tests.", "With spin–orbit coupling a gap in r²SCAN+rVV10 is usually too narrow, so it needn't be nearer the real one than the gap without."], "caution": "The crystal's structure or ground state is in some doubt; see the notes after the results.", "structure": {"origin_choice": 2, "cell": {"a": 6.753, "c": 13.287}, "sites": [["Ba", "4a", 0, 0.75, 0.125], ["Ca", "4b", 0, 0.25, 0.375], ["Te", "8e", 0, 0.25, 0.1376]], "relaxed_in": "r²SCAN+rVV10", "starting_structure": "a calculated one from the Alexandria database"}, "values": {"mean_charges_e": {"Ba": 1.39, "Ca": 1.51, "Te": -1.45}, "mean_basin_volumes_Å3": {"Ba": 28.2, "Ca": 16.1, "Te": 53.6}}, "ground_state": {"method": "r²SCAN+rVV10", "program": "our DFT code", "energy_above_hull_meV_per_atom": 57, "magnetic_order": "none"}, "notes_on_the_results": {"notes": ["The remaining notes are on the crystal's structure and ground state.", "Another structure of this formula, one from Alexandria in space group R-3m, lies 31 meV per atom below the crystal."]}, "run_times": {"this_property": ["Our DFT code, r²SCAN+rVV10 single point with Bader charges (8 atoms, 147 k-points): 20 s on 4 vCPUs (AMD EPYC)."]}}